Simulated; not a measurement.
{"formula": "Na2Mn2(C2O4)(SO3)2·2H2O", "space_group": "C2/c", "property": "refractive index and optical absorption", "method": {"name": "r²SCAN+U+rVV10 by independent particles, moved to HSE06's gap, without excitons, local fields, phonons or spin–orbit coupling", "program": "dft", "known_error": "We have no test on magnets, and in our tests on 54 other crystals with direct gaps over 1.2 eV, it missed the refractive index measured below the gap by 3% on average."}, "notes": ["In a magnet one shift for all transitions is crude, and those within an ion's own shell, which colour many such crystals, are missing.", "The onsets share the error of HSE06's gap. In our tests on eight chalcogenides of divalent manganese, HSE06 missed the measured gap by 0.3 eV on average, and was about 1 eV too narrow in the one oxide.", "The remaining notes are on the crystal's structure and ground state.", "In our tests on oxides of divalent Mn or Ni, the gap in r²SCAN with a U was mostly too narrow, by up to 1.8 eV.", "r²SCAN+U+rVV10 can choose the wrong magnetic order, or give one to a crystal that really has none."], "caution": "Some of these results are doubtful; see the notes after them.", "structure": {"cell": {"a": 17.078, "b": 6.262, "c": 11.387, "beta": 114.94}, "sites": [["Na", "8f", 0.0882, 0.178, 0.0984], ["Mn", "8f", 0.1852, 0.3951, 0.8632], ["H", "8f", 0.0758, 0.2384, 0.528], ["H", "8f", 0.0943, 0.163, 0.4132], ["C", "8f", 0.0007, 0.3653, 0.8186], ["S", "8f", 0.2417, 0.1295, 0.3588], ["O", "8f", 0.0574, 0.1339, 0.4579], ["O", "8f", 0.0714, 0.3622, 0.676], ["O", "8f", 0.0732, 0.3647, 0.9131], ["O", "8f", 0.159, 0.2588, 0.3328], ["O", "8f", 0.227, 0.9482, 0.7237], ["O", "8f", 0.2309, 0.074, 0.9286]], "relaxed_in": "r²SCAN+U+rVV10 (U = 1.7 eV on Mn)", "starting_structure": "a measured one from the Crystallography Open Database"}, "values": {"refractive_index_at_long_wavelengths": 1.63, "electronic_permittivity": 2.66, "refractive_index_at_589_nm": 1.65, "refractive_index_at_589_nm_by_polarisation": {"along b": 1.6, "perpendicular to the ab plane": 1.65, "along a": 1.69}, "birefringence_at_long_wavelengths": 0.084, "birefringence_at_589_nm": 0.091, "abbe_number": 46, "onset_of_direct_absorption_at_1_per_μm_eV": 4.54, "onset_above_band_gap_eV": 0.84, "onset_of_direct_absorption_at_10_per_μm_eV": 6.64, "direct_absorption_at_589_nm_per_μm": 0, "efficiency_of_an_ideal_solar_cell_0.5_μm_thick_by_direct_absorption_percent": 0.2}, "ground_state": {"method": "r²SCAN+U+rVV10", "program": "dft", "energy_above_hull_meV_per_atom": 94, "magnetic_order": "antiferromagnetic"}, "notes_on_the_results": {"notes": ["Every transition is moved up by 1.18 eV, which makes the least direct gap 3.73 eV, as in HSE06. The band gap in HSE06 is 3.71 eV, and without phonons nothing is absorbed between the two.", "The transition across r²SCAN+U+rVV10's least direct gap is forbidden or nearly so: its Kane energy 2|p|²/m is under 0.01 eV. No transition at that point up to 3.0 eV higher has a mean Kane energy of 1 eV.", "Direct absorption that is under 1 per μm, but can still matter in a thick piece, begins at the least direct gap of 3.73 eV.", "Some polarisation reaches 1 per μm at 3.75 eV, but from 3.86 to 4.53 eV none does, and only at 5.97 eV do they all. The first polarisation lies at 6° from b and the last at 7° from c, 77° apart. In between, the strongest absorption falls back to 0.32 per μm, at 4.46 eV.", "Up to 11 eV, the mean ε₂, smoothed by 0.1 eV, has peaks of 0.45 at 5.9 eV, 1.9 at 7.2 eV, 3.0 at 9.5 eV and 2.3 at 10.7 eV.", "A weaker band lies below the main absorption, and the onset at 1 per μm may be either's."]}, "run_times": {"this_property": ["HSE06 single point with band energies (96 atoms, 4 k-points, bands at 8 k-points, spin-polarised): 3.4 min on 32 vCPUs (AMD EPYC).", "r²SCAN+U+rVV10 single point with independent-particle optics (96 atoms, 36 k-points, 580 bands, k·p interpolation between the k-points, spin-polarised): 7.0 min on 16 vCPUs (AMD EPYC).", "r²SCAN+U+rVV10 single point with independent-particle optics (96 atoms, 36 k-points, 1 k-point for the optics, 179 empty bands, spin-polarised): 5.5 min on 16 vCPUs (AMD EPYC).", "Together these used 5.2 vCPU-hours."]}}